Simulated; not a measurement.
{"formula": "SrMgNi8Sn4", "space_group": "I422", "property": "optical response and colour of a metal", "method": {"name": "r²SCAN", "program": "dft", "known_error": "In our tests on 21 metals, its reflectance near 633 nm missed the measured one by 4 percentage points in the median, but by 19 to 28 in copper, TiN and AuAl₂, and in an earlier test by 38 in VN."}, "notes": ["The spectrum is that of independent particles, without local fields or spin–orbit coupling. The free electrons' damping isn't calculated, but taken as 0.1 eV. The transitions between bands are smeared by 0.1 eV, and their lifetimes, which would smooth peaks and dips, are left out.", "A reflectance is a flat surface's at normal incidence, and the colour is that of its mirror reflection in daylight. They and ε are means over polarisations. The film is free-standing and has that mean ε, and the sunlight is AM1.5G. The sphere is far smaller than the wavelength, and a value for a range is a mean over photon energy. The dip is the lowest clear local minimum from 390 to 750 nm, and its place is only rough.", "The lowest plasmon is taken as the first energy at which ε₁ rises through zero with an ε₂ under 2, or under 5 if that zero is sharp. The strongest peak of energy loss can lie far higher. Over 8 eV ε₁ often grazes zero, so the plasmon can be many eV wide, and another zero could have counted. Its energy hasn't been tested against measurement."], "structure": {"cell": {"a": 7.609, "c": 7.819}, "sites": [["Sr", "2a", 0, 0, 0], ["Mg", "2b", 0, 0, 0.5], ["Ni", "16k", 0.1357, 0.3503, 0.5841], ["Sn", "8j", 0.3444, 0.8444, 0.25]], "relaxed_in": "r²SCAN", "starting_structure": "a calculated one, made by putting other elements into a structure from the Materials Project or the Crystallography Open Database and relaxing it with the learned potential PET-OMat"}, "values": {"unscreened_plasma_energy_of_free_electrons_eV": 3.24, "least_unscreened_plasma_energy_over_polarisations_eV": 2.82, "polarisation_of_plasmon_and_onset": "along c", "lowest_plasmon_eV": 14.08, "interband_onset_eV": null, "reflectance_percent": {"450 nm": 37, "550 nm": 43, "633 nm": 47, "650 nm": 48}, "permittivity_at_633_nm": {"ε1": -1.8, "ε2": 11}, "dip_in_reflectance": {"wavelength_nm": 440, "reflectance_percent": 37}, "interband_ε2": {"0.5 eV": 76, "0.75 eV": 41, "1 eV": 35, "1.25 eV": 23, "1.5 eV": 17, "2 eV": 11, "3 eV": 10, "5 eV": 8.8}, "plasmonic_quality_−ε1/ε2_at_633_nm": 0.17, "colour_CIELAB": {"L*": 72, "a*": 0, "b*": 6, "C*": 6}, "sunlight_absorbed_by_an_opaque_piece_percent": 44, "daylight_through_a_10_nm_film_percent": 39, "width_of_hyperbolic_range_eV": 0.0, "absorption_of_a_small_sphere_in_water_um2_per_um3": {"400 to 700 nm": 21, "700 to 1350 nm": 7.2}, "mean_interband_ε2_from_800_to_2500_nm": 35}, "ground_state": {"method": "r²SCAN", "program": "dft", "energy_above_hull_meV_per_atom": 43, "magnetic_order": "none"}, "notes_on_the_results": {"notes": ["The free electrons' plasma energy is 3.24 eV (2.8 across c and 3.9 along c). The plasmon is given for light polarised along c, where the crystal conducts best. That polarisation's ε₁ first rises through zero at 1.96 eV, but with an ε₂ of 8.5 that is too damped to count as a plasmon. The lowest zero that is sharp, or has little loss, is the plasmon at 14.08 eV.", "For light polarised along c, the ε₂ of the transitions between bands is already over 1 at 0.3 eV, the lowest energy that is looked at, so no onset is given. A clear window, in which it stays under 1 just above the plasmon, is looked for only where the plasmon lies under 5 eV.", "At 633 nm, by axis, ε is −2.7 + 12i across c and 0.03 + 8.5i along c. Depending on the polarisation, it reflects 50% across c and 39% along c, a contrast of 11 points.", "The absorption of a small sphere of it in water has no strong, clear peak between 0.5 and 5 eV, but rises to 58 μm² per μm³ by 5 eV. The sphere's plasmon needs ε₁ near −3.5 and a small ε₂.", "From 4.25 eV to 4.87 eV, ε₁ is negative for one polarisation and positive for another, and that is the widest of several such stretches. But to count as hyperbolic it has to be larger in size than ε₂ in both, and no such range is 0.05 eV wide. Within that stretch it comes nearest at 4.79 eV, where ε is −0.89 + 8.6i across c and 1.3 + 11i along c."]}, "run_times": {"this_property": ["r²SCAN single point with independent-particle optics (14 atoms, 256 k-points, 225 bands, k·p interpolation between the k-points): 6.2 min on 4 vCPUs (Intel Xeon)."]}}